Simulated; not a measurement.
{"formula": "Cs2Pb2S3", "space_group": "P2_1/c", "property": "refractive index and optical absorption", "method": {"name": "r²SCAN with spin–orbit coupling, by independent particles, with the shift that would give HSE06's gap without the coupling, and without excitons, local fields or phonons", "program": "dft", "known_error": "In our tests it missed 15 measured gaps of compounds of Tl, Pb or Bi by 0.4 eV on average, mostly too low, and eight refractive indices were 4% too high."}, "notes": ["Each transition is smeared by 0.1 eV, which limits how well an onset is placed.", "The remaining notes are on the crystal's structure and ground state.", "Without spin–orbit coupling, the gap in r²SCAN+rVV10 of a compound of Pb, Bi or Po can be far wider than the real one, as it is in PbTe and Bi₂Te₃.", "With spin–orbit coupling a gap in r²SCAN+rVV10 is usually too narrow, so it needn't be nearer the real one than the gap without."], "caution": "Some of these results are doubtful; see the notes after them.", "structure": {"cell": {"a": 7.287, "b": 8.378, "c": 8.214, "beta": 100.84}, "sites": [["Cs", "4e", 0.189, 0.1449, 0.387], ["Pb", "4e", 0.3161, 0.661, 0.4783], ["S", "2a", 0, 0, 0], ["S", "4e", 0.4469, 0.032, 0.7694]], "relaxed_in": "r²SCAN+rVV10", "starting_structure": "a calculated one from the Open Quantum Materials Database"}, "values": {"refractive_index_at_long_wavelengths": 2.42, "electronic_permittivity": 5.87, "refractive_index_at_589_nm": 2.91, "refractive_index_at_589_nm_by_polarisation": {"nearly perpendicular to the ab plane": 2.68, "along b": 2.69, "at 5° from a": 3.31}, "birefringence_at_long_wavelengths": 0.29, "birefringence_at_589_nm": 0.626, "abbe_number": null, "onset_of_direct_absorption_at_1_per_μm_eV": 1.97, "onset_above_band_gap_eV": 0.63, "onset_of_direct_absorption_at_10_per_μm_eV": 2.35, "direct_absorption_at_589_nm_per_μm": 3.5, "efficiency_of_an_ideal_solar_cell_0.5_μm_thick_by_direct_absorption_percent": 14.4}, "ground_state": {"method": "r²SCAN+rVV10", "program": "dft", "energy_above_hull_meV_per_atom": 10, "magnetic_order": "none"}, "notes_on_the_results": {"notes": ["Every transition is moved up by 0.30 eV, which without the coupling would make the least direct gap 2.23 eV, as in HSE06. The coupling narrows r²SCAN's least direct gap by 0.30 eV, to 1.63 eV, which the shift makes 1.93 eV. It narrows r²SCAN's band gap by 0.31 eV, and the same change turns the 1.65 eV in HSE06 into 1.34 eV.", "The polarisations' onsets lie close together: their spread, from where one reaches 1 per μm to where all do, is 0.05 eV.", "Up to 9 eV, the mean ε₂, smoothed by 0.1 eV, has a peak of 6.6 at 4.7 eV.", "Light of 589 nm lies above the direct gap, so the index there is the real part of a complex one, which we haven't tested and which can change fast with the wavelength. The mean index rises by 0.0667 from 656 to 486 nm, for an Abbe number of 28.6, which doesn't count, since the crystal absorbs at or near those wavelengths.", "Sunlight (AM1.5G) offers 35.0 mA/cm² above the band gap of 1.34 eV, of which a film 500 nm thick on a mirror, with no reflection at its front, absorbs 15.3 by direct transitions. With only the radiative loss of a perfect absorber with that gap, a film's efficiency would be 14.4%. With so indirect a gap a real film also absorbs with a phonon's help, as silicon does, and could be far more efficient.", "Without the coupling, by the same functional and shift, absorption would reach 1 per μm at 2.33 eV, which is 0.68 eV above its band gap of 1.65 eV; the spread between polarisations would be 0.19 eV; the index at 589 nm would be 2.68; a film's efficiency would be 10.7%.", "The remaining notes are on the crystal's structure and ground state.", "Another structure of this formula, one from our own calculations in space group C2/c, lies 8 meV per atom below the crystal."]}, "run_times": {"this_property": ["r²SCAN single point (14 atoms, 24 k-points): 16 s on 4 vCPUs (Intel Xeon).", "r²SCAN single point (14 atoms, 90 k-points): 11 s on 16 vCPUs (Intel Xeon).", "r²SCAN single point with band energies (14 atoms, 24 k-points, bands at 71 k-points): 7 s on 16 vCPUs (AMD EPYC).", "r²SCAN single point with band energies, 2 runs (14 atoms, 24 k-points): 7 s (bands at 10 k-points) and 8 s (bands at 22 k-points) on 4 vCPUs (AMD EPYC).", "HSE06 single point with band energies (14 atoms, 36 k-points, bands at 5 k-points): 31 s on 32 vCPUs (Intel Xeon).", "r²SCAN+SOC single point with band energies (14 atoms, 24 k-points, with a search for the band edges over many further k-points): 9 s on 16 vCPUs (AMD EPYC).", "r²SCAN+SOC single point with independent-particle optics (14 atoms, 60 k-points, 480-point k-mesh for the optics, 296 bands): 13 min on 16 vCPUs (Intel Xeon).", "r²SCAN single point with independent-particle optics (14 atoms, 60 k-points, 480-point k-mesh for the optics, 148 bands): 29 s on 16 vCPUs (AMD EPYC).", "r²SCAN single point with independent-particle optics (14 atoms, 36 k-points, 18-point k-mesh for the optics, 148 bands, k·p interpolation between the k-points): 43 s on 4 vCPUs (AMD EPYC).", "Together these used 4.0 vCPU-hours."]}}